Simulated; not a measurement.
{"formula": "CoFeBrCl4", "space_group": "C2/m", "property": "one free layer's structure and bands, and the energy to peel it off the crystal", "method": {"name": "r²SCAN+U+rVV10 (U = 2.3 eV on Co and 2.5 eV on Fe), with HSE06 for the gap that is marked so", "program": "dft", "known_error": "Layers with moments or a Hubbard U are all but untested against measurement, and in our tests of r²SCAN+rVV10 on others its exfoliation energies lay within the wide scatter of measurements for three crystals and 35% under the one measurement for a fourth, the gaps of 11 monolayers were on average a fifth narrower than tunnelling spectra give on a substrate (which itself narrows them), and the ionisation energies of three dichalcogenides were within 0.15 eV of the usual values on a substrate, so that with the narrow gaps their affinities came out 0.4 to 0.6 eV too large, while wide-gap BN's ionisation energy was 1.5 eV too small. Those tests were all without HSE06."}, "notes": ["Here k is in the reciprocal vectors of the layer's cell.", "The layer's gap and levels depend on the Hubbard U, and on the program: in our tests on three such layers, two programs' gaps differed by 0.03 to 0.5 eV.", "The layer's values leave out spin–orbit coupling.", "The free layer keeps the order of spins that it has within the crystal, though the crystal as a whole is antiferromagnetic, and no other was tried.", "The shortest contact between the crystal's layers is Cl–Cl.", "The layer was relaxed with about 14 Å of vacuum between its images, keeping its symmetry, and wasn't tested for distortions or unstable vibrations. Its cell is converged to about 0.3% by its stress, with any steps made between relaxations in fixed cells.", "The space group and the ground state are the bulk crystal's, as are the sizes of the errors in the later notes, though their warnings about the method hold for the layer too.", "The remaining notes are on the crystal's structure and ground state.", "In our tests on five chlorides and bromides, the gap in r²SCAN with a U was up to 1.5 eV too narrow.", "r²SCAN+U+rVV10 can choose the wrong magnetic order, or give one to a crystal that really has none."], "caution": "Some of these results are doubtful; see the notes after them.", "values": {"exfoliation_energy_meV_per_Å2": 9.3, "exfoliation_energy_meV_per_atom": 45, "layer_band_gap_eV": 1.65, "layer_gap_is_direct": null, "layer_least_direct_gap_within_one_spin_eV": 1.67, "layer_least_direct_gap_at": "k = (0, 0.5)", "layer_band_gap_hse06_eV": 2.31, "layer_ionisation_energy_eV": 7.26, "layer_electron_affinity_eV": 5.6, "layer_magnetic_order": "ferrimagnetic", "layer_net_moment_μB_per_formula_unit": 2.0, "layer_thickness_between_outermost_nuclei_Å": 3.34, "layer_strain_when_freed_percent": {"least": -1.5, "greatest": -0.3}, "layer_spacing_in_the_crystal_Å": 5.89, "shortest_contact_between_layers_Å": 3.51}, "structure": {"free_layer": {"layer_group_in_its_standard_setting": "c2/m11", "cell": {"a": 7.208, "b": 9.931, "gamma": 111.28}, "columns": ["element", "x", "y", "height_Å", "moment_within_its_sphere_μB"], "atoms": [["Co", 0.0969, 0.1938, -0.305, 2.6], ["Co", 0.9031, 0.8062, 0.305, 2.6], ["Fe", 0.6787, 0.3575, -0.573, -3.83], ["Fe", 0.3213, 0.6425, 0.573, -3.83], ["Br", 0.977, 0.954, -1.665, 0.07], ["Br", 0.023, 0.046, 1.665, 0.07], ["Cl", 0.3878, 0.2646, -1.669, -0.09], ["Cl", 0.8768, 0.2646, -1.669, -0.09], ["Cl", 0.3449, 0.6898, -1.519, -0.2], ["Cl", 0.7961, 0.5923, -1.09, -0.09], ["Cl", 0.2039, 0.4077, 1.09, -0.09], ["Cl", 0.6551, 0.3102, 1.519, -0.2], ["Cl", 0.1232, 0.7354, 1.669, -0.09], ["Cl", 0.6122, 0.7354, 1.669, -0.09]], "relaxed_in": "r²SCAN+U+rVV10 (U = 2.3 eV on Co and 2.5 eV on Fe)"}, "bulk_crystal": {"cell": {"a": 11.778, "b": 7.321, "c": 10.967, "beta": 122.14}, "sites": [["Co", "4i", 0.0825, 0, 0.1948], ["Fe", "4i", 0.3583, 0, 0.6264], ["Br", "4i", 0.161, 0, 0.0328], ["Cl", "4i", 0.1832, 0, 0.6386], ["Cl", "4i", 0.3104, 0, 0.3993], ["Cl", "8j", 0.0085, 0.2587, 0.266]], "relaxed_in": "r²SCAN+U+rVV10 (U = 2.3 eV on Co and 2.5 eV on Fe)", "starting_structure": "a calculated one from the Alexandria database"}}, "ground_state": {"method": "r²SCAN+U+rVV10", "program": "dft", "energy_above_hull_meV_per_atom": 109, "magnetic_order": "antiferromagnetic"}, "notes_on_the_results": {"notes": ["The layer's gap comes out indirect, with its valence top at a point near k = (0.33, 0.33) and its conduction bottom at Γ, but by under 0.1 eV, too little for the method to settle.", "In HSE06, by the DFT code, at the same positions and without spin–orbit coupling, the layer's gap is 2.31 eV. The crystal's gap in HSE06 is 2.30 eV.", "Its electrons with a Hubbard U keep the orbitals that they fill in the crystal.", "The remaining notes are on the crystal's structure and ground state.", "Started from a learned potential's guess instead, DFT relaxes the crystal into another form, with space group C2/m and 26.91 Å³ per atom, which is 20 meV per atom lower, and which the energy above the hull doesn't count."]}, "run_times": {"this_property": ["r²SCAN+U+rVV10 single point, 12 runs (spin-polarised): from 12 s to 4.7 min (both of those: 28 atoms, 48 k-points) on 16 vCPUs, summing to 24 min.", "r²SCAN+U+rVV10 relaxation in a fixed cell, 6 runs (14 atoms, 16 k-points, spin-polarised, cell with vacuum): from 19 s (3 steps) to 1.8 min (8 steps) on 16 vCPUs, summing to 7.7 min.", "r²SCAN+U+rVV10 single point with band energies, 2 runs (14 atoms, 16 k-points, spin-polarised, cell with vacuum): 55 s (bands at 21 k-points) and 61 s (bands at 26 k-points) on 16 vCPUs (Intel Xeon).", "HSE06 single point with band energies, 2 runs (spin-polarised): 66 s (14 atoms, 5 k-points, bands at 2 k-points, cell with vacuum) and 77 s (28 atoms, 12 k-points, bands at 1 k-point) on 32 vCPUs (Intel Xeon).", "Together these used 10 vCPU-hours."]}}